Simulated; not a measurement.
{"formula": "BaAg2PdF6", "space_group": "C2/m", "property": "point defect", "of": {"defect": "Sr on Ag's site"}, "method": {"name": "HSE06 supercell at one k-point, with the atoms held where r²SCAN left them after a search in PBEsol, and corrected for its size", "program": "VASP 6.6.1, with our DFT code for the band gap and the permittivities, and pydefect 0.10.1 for the correction"}, "notes": ["Charges from +1 to −3 were calculated, in a supercell of 60 atoms whose images lie 9.9 Å apart. There, at one mean-value k-point, away from Γ, VASP relaxed 20 defect structures with PBEsol, and then, with r²SCAN, the best at each charge that the defect held. A relaxation stops, often at its first step in the second functional, once it is predicted to gain under 4 meV more in the first or 8 meV in the second, and that gain is counted. One that runs out of steps may have up to 50 meV left. The size correction (after Kumagai and Oba) uses a static permittivity of 6.7 to 9.4 by axis.", "In such a compound of Pd, HSE06's gap may be too wide as well as too narrow, and the levels' depths err with it.", "The remaining notes are on the crystal's structure and ground state.", "r²SCAN puts Cu's and Ag's filled d levels too high, so such a compound's gap is typically 1 to 2 eV too narrow, and can close."], "caution": "Some of these results are doubtful; see the notes after them.", "structure": {"cell": {"a": 9.145, "b": 5.772, "c": 6.689, "beta": 114.13}, "sites": [["Ag", "4i", 0.213, 0, 0.6998], ["Ba", "2a", 0, 0, 0], ["Pd", "2d", 0, 0.5, 0.5], ["F", "4e", 0.25, 0.25, 0], ["F", "8j", 0.0815, 0.2552, 0.3659]], "relaxed_in": "r²SCAN", "starting_structure": "a calculated one from the Alexandria database"}, "values": {"host_band_gap_eV": 3.29, "stable_charges": null, "transition_levels": [{"charges": "+1/0", "above_valence_band_eV": 1.76, "below_conduction_band_eV": 1.54}, {"charges": "0/-1", "above_valence_band_eV": null, "below_conduction_band_eV": null}, {"charges": "-1/-2", "above_valence_band_eV": null, "below_conduction_band_eV": null}]}, "ground_state": {"method": "r²SCAN", "program": "our DFT code", "energy_above_hull_meV_per_atom": 66, "magnetic_order": "none"}, "notes_on_the_results": {"notes": ["VASP then ran HSE06 on four of the defect's structures and on the perfect cell, with the atoms held. Those are the states that were stable in r²SCAN or might become so, and the hybrid hasn't tested any other charge. The valence-band top is the perfect cell's highest level, moved by r²SCAN's step from its k-point to the true top, and the gap of 3.3 eV is HSE06's by our DFT code.", "The study in r²SCAN has these doubts. At a charge of −2, but for the move of the conduction-band bottom to HSE06's, electrons are bound hardly more deeply than in the perfect crystal, if at all, and may lie on the host. So that charge isn't counted. At a charge of −1, but for the move of the conduction-band bottom to HSE06's, electrons are bound hardly more deeply than in the perfect crystal, if at all, and may lie on the host. So that charge isn't counted. Whether a charge more negative than 0 is stable isn't known, since that turns on an energy that this method can't give. The hybrid ran only on its structures, so a level beside a charge of −1 and −2 isn't settled here either.", "As the Fermi level rises through the gap, the defect's charge seems to go from +1 to 0, then −1, then −2. (+1/0) lies 1.76 eV above the valence-band top and 1.54 eV below the conduction-band bottom. (0/−1) isn't settled, and came out 2.05 eV above the valence-band top and 1.24 eV below the conduction-band bottom. (−1/−2) isn't settled, and came out 2.61 eV above the valence-band top and 0.68 eV below the conduction-band bottom.", "Counting from the valence-band top, the study from r²SCAN's energies, in the same gap, has (+1/0) at 1.75 eV; (0/−1) at 2.06 eV; (−1/−2) at 2.58 eV. Not all of that study's levels are settled.", "At a charge of +1, it has 8 F at 2.37 to 2.67 Å, where Ag had 6 F at 2.38 to 2.53 Å. At a charge of 0, with one unpaired electron and 85% of the atoms' spin on one Pd, it has 8 F at 2.40 to 2.72 Å, where Ag had 6 F at 2.38 to 2.53 Å. At a charge of −1, with two unpaired electrons and 85% of the atoms' spin on two Pd, it has 8 F at 2.40 to 2.77 Å, where Ag had 7 F at 2.38 to 2.94 Å. At a charge of −2, with one unpaired electron and 85% of the atoms' spin on three Pd, it has 8 F at 2.43 to 2.64 Å, where Ag had 6 F at 2.38 to 2.53 Å.", "Each charge's spin was chosen at a k-point that splits degenerate levels, and in PBEsol unless another came close there, so a higher one may be the true one. This Sr has its usual valence at a charge of +1, so at −2 the last electrons may be trapped on the host's atoms beside it. Only the nearest neighbours are listed, so longer bonds may be left out.", "In r²SCAN another spin lay about as low at a charge of −2. The hybrid wasn't run with that spin, so such a charge may be more stable than it seems here."], "on_the_method": {"known_error": "Twenty donors' levels were 0.13 eV from measured ones on average, but the eight deeper than 0.1 eV were 0.3 off and the worst 1.2."}}, "run_times": {"this_property": ["Our DFT code, r²SCAN single point (10 atoms, 60 k-points): 12 s on 4 vCPUs (Intel Xeon).", "Our DFT code, HSE06 single point with band energies (10 atoms, 60 k-points, bands at 3 k-points): 2.1 min on 16 vCPUs (Intel Xeon).", "Our DFT code, r²SCAN single point with band energies (10 atoms, 144 k-points, bands at 4 k-points): 13 s on 4 vCPUs (Intel Xeon).", "Our DFT code, r²SCAN DFPT Γ-point phonons, permittivity and Born charges with their ground state (10 atoms, 96 k-points, further k-points of its own for the field's response): 77 s on 16 vCPUs (Intel Xeon).", "pydefect, finite-size charge corrections, 24 runs: 2 to 3 s each on 4 vCPUs, summing to 52 s.", "Its runs, timed or not, include those on the perfect crystal, and the semilocal search for the defect's structures."]}}